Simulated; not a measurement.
{"formula": "BaYTe2", "space_group": "R3m", "property": "orbital make-up of the electronic states", "method": {"name": "r²SCAN+rVV10, with Löwdin's projections of the states", "program": "our DFT code", "known_error": "In our tests on 61 crystals, our DFT code and VASP agreed within 0.05 eV on a centre and 1 point on a share nine times in ten, but another choice of orbitals often changes a share by 10 to 60% of itself, and typically moves a centre by 0.1 eV, or by 0.3 for an early metal's d and 0.7 for a metal's p."}, "notes": ["Our DFT code projects the states on free atoms' orbitals, made orthogonal by Löwdin's method, and our own script averages over energy, so counts and shares are approximate.", "A shell's centre is the mean energy of the middle 80% of its filled states, over all its element's atoms, and its marks are the means around their 10% and 90% points. Its count includes its share of the bonds, so a formally empty shell has one too.", "Energies are from the Fermi level, and states are counted down to −17 eV. A shell may have gaps between its marks, so its centre is a mean and needn't be a level. Weight in a distant band can pull a mark far out, and the centre too.", "Densities of states are of both spins, and are converged to about 5%, except beside narrow peaks and in dips. Those at the Fermi level are averaged over about 0.1 eV, so beside a steep edge they take in its tail.", "The rest of the states lies in shells that aren't named, such as most elements' outer s, or in no orbital, as between the atoms. Most metals' empty p shells aren't projected on, so their neighbours' counts and shares take in part of that weight.", "The empty d shell of Ba is projected on for the shares, and not for the counts.", "The d shells of Ba and Y are wide enough to take in part of the neighbours' states, so their weight in the filled states and at the Fermi level can be too high.", "These states are calculated without spin–orbit coupling, which would split Ba 5p and Te 5p."], "caution": "The crystal's structure or ground state is in some doubt; see the notes after the results.", "values": {"filled_shells": {"Ba 5p": {"electrons_per_atom": 6.0, "centre_eV": -14.76, "lower_mark_eV": -15.0, "upper_mark_eV": -14.0}, "Y 4d": {"electrons_per_atom": 2.1, "centre_eV": null, "lower_mark_eV": null, "upper_mark_eV": -0.2}, "Te 5s": {"electrons_per_atom": 1.7, "centre_eV": -12.13, "lower_mark_eV": -13.0, "upper_mark_eV": -11.9}, "Te 5p": {"electrons_per_atom": 4.9, "centre_eV": -3.84, "lower_mark_eV": -5.0, "upper_mark_eV": -2.9}}, "states_at_the_fermi_level_per_eV_per_atom": 0.67, "mean_states_per_eV_per_atom_in_ranges_from_the_fermi_level": {"−1.5 to 0 eV": 0.17, "−0.3 to 0 eV": 0.55, "0 to 0.3 eV": 0.59, "0 to 1.5 eV": 0.76}, "shares_at_the_fermi_level_percent": {"Y 4d": 44, "Ba 5d": 41, "Te 5p": 5, "the rest": 10}, "states_at_the_fermi_level_per_eV_per_atom_of_its_element": {"Ba 5d": 1.1, "Y 4d": 1.17, "Te 5s": 0.006, "Te 5p": 0.063}}, "structure": {"cell": {"a": 4.456, "c": 24.37}, "sites": [["Ba", "3a", 0, 0, 0], ["Y", "3a", 0, 0, 0.1721], ["Te", "3a", 0, 0, 0.575], ["Te", "3a", 0, 0, 0.7649]], "relaxed_in": "r²SCAN+rVV10", "starting_structure": "a calculated one from the Alexandria database"}, "ground_state": {"method": "r²SCAN+rVV10", "program": "our DFT code", "energy_above_hull_meV_per_atom": 74, "magnetic_order": "none"}, "notes_on_the_results": {"notes": ["Part of Y 4d lies far down, among the s bands, which pull its lower mark down to −9.3 eV, and can pull its centre too, which comes out at −3.37 eV, so neither is given as a value.", "Within 1.5 eV of the Fermi level the density of states, per eV and atom and averaged over about 0.1 eV, is highest (1.11) at the upper end of that range. Unaveraged, it is under 0.002, as in a gap or a very light band, from about −2.28 to −0.83 eV.", "The remaining notes are on the crystal's structure and ground state.", "Another structure of this formula, one from Alexandria in space group R-3m, lies 50 meV per atom below the crystal."]}, "run_times": {"this_property": ["Our DFT code, r²SCAN+rVV10 single point with density of states, 2 runs (4 atoms, 9×9×9 k-mesh, 17×17×17 k-mesh for the density of states): 16 to 55 s each on 16 vCPUs.", "Of these, the runs added for the analysis of the shells (methods run: r²SCAN+rVV10) used 15 vCPU-minutes.", "Of these, the runs added for the analysis of the Fermi level (methods run: r²SCAN+rVV10) used 4.3 vCPU-minutes.", "A calculation may also rest on runs that weren't added for it."]}}